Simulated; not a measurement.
{"formula": "YMg2Zn4", "space_group": "Immm", "property": "plasma frequency and Fermi velocity", "method": {"name": "r²SCAN", "program": "The DFT code and BoltzTraP2 26.3.1", "known_error": "In our tests on 28 metals, its plasma frequencies missed the measured ones by 13% in the median and were mostly too high, most of all in the magnets Fe and FeSn, at 1.7 and 2.6 times the measured."}, "notes": ["BoltzTraP2 interpolated the bands from 1855 irreducible k-points. The sums over the Fermi surface are at 300 K, without spin–orbit coupling. The plasma frequency is Drude's, unscreened. All electrons are taken to have one mean free path λ, which isn't calculated. Correlations that make electrons heavier are left out."], "values": {"plasma_frequency_eV": 5.21, "rms_fermi_velocity_1e5_m_per_s": 6.69, "resistivity_times_mean_free_path_1e-16_ohm_m2": 13.4, "lowest_plasma_frequency_eV": 3.37, "highest_plasma_frequency_eV": 6.26, "resistivity_times_mean_free_path_along_best_axis_1e-16_ohm_m2": 10.2, "resistivity_times_mean_free_path_along_worst_axis_1e-16_ohm_m2": 28.1}, "structure": {"cell": {"a": 3.452, "b": 4.371, "c": 17.672}, "sites": [["Y", "2a", 0, 0, 0], ["Mg", "4j", 0.5, 0, 0.3026], ["Zn", "4i", 0, 0, 0.4282], ["Zn", "4j", 0.5, 0, 0.144]], "relaxed_in": "r²SCAN", "starting_structure": "a calculated one from the Alexandria database"}, "ground_state": {"method": "r²SCAN", "program": "dft", "energy_above_hull_meV_per_atom": 45, "magnetic_order": "none"}, "notes_on_the_results": {"notes": ["The plasma frequency is 6.26 eV along a, 5.55 along b and 3.37 along c, with a root mean square of 5.21. On their own k-mesh, these sums have 0.44 states per eV and atom at the Fermi level.", "The resistivity times λ is 10.2 × 10⁻¹⁶ Ω m² along a, 11.2 along b and 28.1 along c, with a harmonic mean of 13.4."]}, "run_times": {"this_property": ["r²SCAN single point with band energies (7 atoms, 400 k-points, bands at 103 k-points): 19 s on 4 vCPUs (AMD EPYC).", "r²SCAN single point with band energies, 7 runs (7 atoms, 400 k-points): from 9 s (bands at 268 k-points) to 15 s (bands at 928 k-points) on 16 vCPUs (AMD EPYC), summing to 89 s.", "BoltzTraP2, band interpolation and Boltzmann transport, 4 runs (7 atoms, 7 bands): from 8 s (103 irreducible k-points) to 24 s (1,855 irreducible k-points) on 4 vCPUs (Intel Xeon), summing to 57 s.", "Together these used 29 vCPU-minutes."]}}